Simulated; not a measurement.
{"formula": "YRh4P2", "space_group": "P4_2/mnm", "property": "electric field gradients and quadrupole couplings", "method": {"name": "r²SCAN", "program": "dft", "known_error": "In our tests on 74 crystals, 83 quadrupole couplings of various elements lay typically 10% from the measured ones, and within 25% four times in five, though small ones can be far off."}, "notes": ["The gradients are for atoms at rest. Vzz is the tensor's principal value of largest size."], "caution": "Some of these results are doubtful; see the notes after them.", "structure": {"cell": {"a": 7.571, "c": 3.663}, "sites": [["Y", "2a", 0, 0, 0], ["Rh", "8i", 0.1776, 0.571, 0], ["P", "4f", 0.2676, 0.2676, 0]], "relaxed_in": "r²SCAN", "starting_structure": "a calculated one from the Alexandria database"}, "values": {"sites": {"Y": {"Vzz_1e21_V_per_m2": 7.3, "asymmetry": 0.89}, "Rh": {"Vzz_1e21_V_per_m2": -5.9, "asymmetry": 0.63}, "P": {"Vzz_1e21_V_per_m2": 0.84, "asymmetry": 0.38, "Vzz_axis": "at right angles to c"}}}, "ground_state": {"method": "r²SCAN", "program": "dft", "energy_above_hull_meV_per_atom": 58, "magnetic_order": "none"}, "notes_on_the_results": {"notes": ["By Löwdin's projections, P's p orbital along the axis of Vzz holds 1.20 electrons, and the two across it 1.18 each on average. These counts move charge from anions to cations, so they compare only between sites with like neighbours, and to about 0.03 electron. In our tests an imbalance of under 0.2 electron followed the gradient poorly.", "At Y and Rh, a coarser mesh of k-points may change the gradient by up to a quarter, or by 0.04 × 10²¹ V/m² where it is small.", "Where the asymmetry is near 1, Vzz's sign and axis say little."]}, "run_times": {"this_property": ["r²SCAN single point with electric field gradients (14 atoms, 882 k-points): 14 s on 16 vCPUs (AMD EPYC).", "r²SCAN single point with electric field gradients (14 atoms, 448 k-points): 27 s on 4 vCPUs (Intel Xeon).", "r²SCAN single point (14 atoms, 448 k-points): 40 s on 4 vCPUs (Intel Xeon).", "Together these used 8.2 vCPU-minutes."]}}